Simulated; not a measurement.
{"material": "amorphous Hf₅₆Ta₄₄ oxide", "nominal_atomic_percent": {"Hf": 17.39, "O": 68.94, "Ta": 13.66}, "how_its_cells_were_made": "The learned potential PET-MAD-S 1.6 cooled 6 melts of about 102 atoms (starting temperature 4400 to 4500 K) at 96 to 99 K/ps, with its pressure corrected to DFT's, to 45% of their starting temperature, and then to 300 K in a few ps. VASP, in r²SCAN+rVV10 without spin, then relaxed each glass's atoms and volume at 0 K. Springs kept the hot anions from pairing. So fast a quench leaves more disorder than a real glass has, and the composition may really crystallise or unmix.", "cell": "Number 6 of 6. One cell's values scatter about the glass's.", "atoms_in_the_cell": {"Hf": 18, "O": 71, "Ta": 14}, "structure": {"method": "A learned potential's quench, last relaxed in r²SCAN+rVV10 by our DFT code.", "cubic_cell_side_angstrom": 10.992, "positions_angstrom": {"Hf": [[7.43, 0.72, 10.26], [10.76, 10.81, 3.98], [4.73, 8.24, 5.65], [7.24, 4.57, 2.69], [10.58, 4.48, 8.11], [2.06, 1.52, 2.22], [8.33, 2.12, 6.94], [3.08, 5.36, 7.54], [8.28, 9.54, 2.51], [5.81, 6.97, 8.64], [4.66, 10.18, 9.42], [1.14, 4.78, 2.44], [9.38, 7.58, 8.37], [7.33, 8.23, 0.0], [0.35, 2.7, 5.36], [3.26, 0.19, 4.8], [5.04, 2.84, 8.72], [9.84, 2.33, 1.65]], "O": [[4.14, 3.79, 6.81], [4.66, 9.76, 4.16], [2.69, 9.66, 9.3], [8.09, 2.61, 2.8], [2.96, 9.46, 6.06], [3.17, 1.82, 0.49], [1.37, 7.49, 10.7], [8.69, 0.81, 8.5], [8.19, 5.75, 4.03], [6.34, 8.67, 2.0], [0.19, 1.81, 3.32], [1.74, 10.76, 3.44], [5.46, 10.9, 0.31], [6.65, 8.64, 5.68], [6.58, 4.84, 6.01], [0.68, 1.84, 0.73], [9.25, 0.49, 2.55], [8.04, 10.15, 0.49], [10.6, 2.32, 7.37], [2.1, 6.88, 6.52], [2.35, 3.28, 2.91], [0.37, 10.35, 5.88], [6.52, 10.79, 8.75], [6.01, 4.79, 8.93], [1.45, 1.42, 9.07], [9.16, 4.01, 6.33], [0.78, 9.67, 0.68], [1.77, 4.46, 0.42], [7.62, 6.71, 7.41], [0.01, 4.49, 4.32], [4.66, 6.56, 6.89], [10.37, 4.16, 1.85], [6.36, 2.55, 7.27], [3.87, 8.96, 1.7], [0.5, 6.68, 2.01], [3.81, 6.41, 9.23], [6.18, 6.04, 1.82], [2.09, 5.9, 3.96], [9.2, 1.64, 10.82], [10.76, 10.69, 9.37], [3.93, 0.79, 2.8], [7.21, 6.4, 10.22], [10.02, 8.19, 10.27], [5.26, 8.95, 7.72], [10.13, 6.26, 6.75], [7.41, 0.32, 6.15], [8.72, 10.13, 4.38], [6.56, 2.56, 10.08], [9.62, 1.45, 5.17], [7.31, 2.53, 5.09], [7.9, 4.21, 0.72], [4.7, 1.52, 5.25], [4.57, 7.07, 3.96], [1.22, 4.4, 6.55], [5.63, 3.91, 3.7], [9.04, 9.07, 7.01], [8.76, 3.33, 8.72], [4.23, 1.08, 8.94], [7.64, 8.56, 8.99], [9.35, 5.62, 9.24], [3.26, 3.85, 9.3], [10.36, 9.2, 2.72], [1.92, 1.62, 5.42], [5.41, 8.31, 10.29], [1.34, 5.54, 8.85], [0.44, 8.38, 8.1], [3.48, 6.3, 1.12], [0.35, 7.85, 4.98], [6.72, 0.06, 2.96], [8.76, 7.75, 1.5], [0.12, 3.36, 9.74]], "Ta": [[7.3, 9.69, 7.15], [4.77, 7.23, 2.15], [0.84, 5.97, 5.26], [5.01, 10.38, 2.16], [0.95, 9.34, 9.83], [2.42, 6.0, 10.47], [5.48, 3.2, 5.47], [7.95, 1.03, 4.09], [7.69, 4.51, 9.9], [10.7, 8.07, 1.18], [2.03, 2.67, 10.31], [8.2, 5.6, 5.92], [1.17, 8.79, 6.38], [10.42, 1.57, 9.21]]}}, "density": {"method": "The volume that VASP's r²SCAN+rVV10 gave after the learned potential's quench.", "known_error": "It was 4% from the measured density (root mean square) in 45 oxide glasses and dense films.", "g_per_cm3": 8.6}, "thermal_conductivity": {"method": "Calculated by the harmonic theory of Allen and Feldman, in r²SCAN+rVV10 without spin, by our plane-wave PAW DFT code. That relaxed the cell's atoms again at its volume, to 0.003 eV/Å, and found its force constants by perturbation theory, at 500 eV and Γ. They were interpolated to 4×4×4 wavevectors, with the long-ranged forces of the Born charges. A mode's diffusivity sums its couplings to the others by the heat flux, and we gave that sum's delta function a Gaussian's standard deviation of 1.1 meV, which is four spacings of the lower half of the modes. The modes have Bose–Einstein statistics, and the structure is frozen at every temperature. Anharmonicity, the long free paths of sound waves, any electrons' heat and a film's interfaces are left out.", "known_error": "It usually reads low, and it failed its check on films. For about 55 bulk oxide glasses at room temperature, it gave a median 0.8 of the measured value, and 0.65 to 1.1 for eight in ten. About a quarter of those were measured as diffusivities, which we multiplied by our own heat capacities. For 19 oxide and nitride films the median was 0.8 too, but that range was 0.5 to 1.6, and it predicted the changes between one laboratory's films no better than assuming none. In–Zn and In–Ga–Zn oxides read 0.45 to 0.75, and no oxide of Hf or Zr could be checked. Other temperatures are nearly unchecked, and the cold values can be much lower still, as Si₃N₄'s was at 100 K.", "at_300_k_w_per_m_k": 0.74, "along_x_y_and_z_at_300_k_w_per_m_k": [0.724, 0.753, 0.742], "by_temperature_w_per_m_k": {"100 K": 0.36, "150 K": 0.496, "200 K": 0.601, "250 K": 0.681, "300 K": 0.74, "400 K": 0.816, "500 K": 0.859, "600 K": 0.886}}, "dielectric_response": {"method": "Perturbation theory in r²SCAN+rVV10 by our DFT code, on a shifted 2×2×2 mesh, with the ions' part from the harmonic modes at Γ. One soft mode can dominate that part in a cell.", "known_error": "These weren't themselves checked against measurements. In 356 oxide cells both constants were a median 2% above those of a method in VASP, whose static constant erred by about 25% against measured oxides. That one was 1.6 to 1.8 times too high for five of nine films with much La or Zr, and only 0.4 to 0.6 of the four highest measured constants, those of Nb₂O₅, SrTa₂O₆, LaLuO₃ and a bismuth borate.", "electronic_dielectric_constant": 4.32, "static_dielectric_constant": 17.5, "mean_born_charges_e": {"Hf": 5.08, "O": -2.43, "Ta": 5.8}}, "run_times": ["r²SCAN+rVV10 relaxation, perturbation theory with a field and Allen–Feldman sums in our DFT code (103 atoms): 826 s on 16 vCPUs (AMD EPYC)."]}